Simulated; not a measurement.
{"material": "rutile TiO₂ with 1 Zn for Ti and 2 interstitial H in 8 formula units, in the lowest arrangement found, stress-free", "wanted": "its energy against competing phases", "series": ["rutile TiO₂ with 1 M for Ti and 2 interstitial H in 8 formula units, in the lowest arrangement found, stress-free: M changes", "rutile TiO₂ with 1 Zn for Ti in 8 formula units, made neutral, in the lowest arrangement found, stress-free: what makes it neutral changes", "rutile TiO₂ with n times 1 Zn for Ti and 2 interstitial H, in the lowest arrangement found, stress-free: the share changes"], "method": "Plane-wave PAW DFT in VASP 6.6.1 (a patched build, r10 and r13), at 0 K and without spin, in a neutral periodic cell, Ti₇ZnH₂O₁₆. It has a cutoff of 600 eV, mostly the GW potentials, a correction for Pulay stress, and 16 k-points, moved a quarter of a step off Γ. The learned potential PET-MAD relaxed all 79 distinct arrangements of the added and missing atoms. It then searched for distortions from 222 shaken starts, and PBEsol relaxed its lowest 6 minima and went on from the lowest. The arrangements had two searches, of which the second and longer favoured symmetric ones, and replaced the first only if PBEsol put it 3 meV per formula unit lower. Each functional relaxed the atoms and the lattice itself, and went on downhill wherever a vibration at Γ was unstable, alone or with a strain, whose stiffness was taken from the learned potential. So only distortions with this cell's period were tried. Each other phase has its own search and relaxations, in a cell and on a k-mesh of its own. HSE06's energies are for the r²SCAN+rVV10 structures, as PBEsol's on a fine k-mesh plus the hybrid's change from it on a coarse one.", "definitions": "A formula unit is that of the undoped host, TiO₂, with its share of any added or missing atoms. Energies have no zero-point or thermal part, and no surfaces. A cell's framework is the bonds of the cations on Ti's sites, up to 1.3 times each one's mean length. The cell counts as its phase while it keeps most of the ideal framework's bonds, gains few others, and keeps roughly its shape, so it may be tilted, distorted, or rebuilt around a dopant. Coordinations are Hoppe's effective ones.", "known_errors": ["Against measurements, where the first method is judged by marks that were set beforehand.", "The enthalpy from undoped rutile to anatase, brookite and α-PbO₂-type TiO₂, in r²SCAN+rVV10, PBEsol, the LDA and HSE06: 3 changes are off by 169%, 287%, 240% and 305% of their mean size (mark 50%); the sign is right in 0, 0, 0 and 0 of 3 (mark 100%). That misses.", "Every method here puts undoped anatase, brookite and α-PbO₂-type TiO₂ below rutile, though all three are measured to lie above it.", "In four cases, finer k-meshes moved these energies by up to 1.5 meV per formula unit (6% of that difference), and HSE06's by up to 4 meV (1% of that one).", "A doped cell is one arrangement, and not an average over them. So the arrangement, and the cell's shape, can decide the sign of a change, and of a trend with the share.", "The learned potential slightly favours polar forms. Of the first 135 cells that were searched again from another seed, two ended lower, by 1 and 4 meV per formula unit. "], "the anatase phase's energy over the rutile one's, in meV per formula unit": {"r²SCAN+rVV10": 38.5, "PBEsol": -16.3, "LDA": 2.5, "HSE06": -32.8, "methods_agree_on_the_sign": "no"}, "changes": {"from": "rutile TiO₂, stress-free", "the anatase phase's energy over the rutile one's, in meV per formula unit": {"r²SCAN+rVV10": 42.8, "PBEsol": 46.5, "LDA": 37.1, "HSE06": 58.5, "methods_agree_on_the_sign": "yes"}}, "each_phase_in_r²SCAN+rVV10": {"rutile": {"space_group": "Cm", "a_b_c_A": [4.548, 4.725, 2.966], "volume_per_formula_unit_A3": 31.86, "mean_bond_A_and_coordination": {"Ti": [1.943, 5.6], "Zn": [2.06, 5.9], "H": [0.98, 1.0]}, "framework's_bonds": {"ideal": 48, "lost": 0, "new": 0}, "largest_shift_from_an_ideal_site_A": 0.28, "HSE06_gap_eV": 4.0}, "anatase": {"space_group": "P1", "a_b_c_A": [3.768, 3.767, 9.667], "volume_per_formula_unit_A3": 34.3, "mean_bond_A_and_coordination": {"Ti": [1.944, 5.8], "Zn": [2.06, 6.0], "H": [0.989, 1.0]}, "framework's_bonds": {"ideal": 48, "lost": 0, "new": 0}, "largest_shift_from_an_ideal_site_A": 0.59, "HSE06_gap_eV": 3.57}}, "run_times": ["a search with the learned potential PET-MAD, 2 runs (26 atoms): 112 to 208 s each on 16 vCPUs (AMD EPYC, Intel Xeon).", "a search with the learned potential PET-MAD, 2 runs (26 atoms): 153 to 344 s each on 32 vCPUs (AMD EPYC).", "PBEsol relaxation in VASP, 14 runs (26 atoms): 190 to 561 s each on 16 vCPUs (AMD EPYC, Intel Xeon).", "PBEsol forces on displaced atoms in VASP, 16 runs (26 atoms): 589 to 1,138 s each on 16 vCPUs (AMD EPYC, Intel Xeon).", "r²SCAN+rVV10 relaxation in VASP, 2 runs (26 atoms): 981 to 1,413 s each on 16 vCPUs (AMD EPYC).", "PBEsol permittivity and Born charges by perturbation theory in VASP, 3 runs (26 atoms): 834 to 1,357 s each on 16 vCPUs (AMD EPYC, Intel Xeon).", "r²SCAN+rVV10 forces on displaced atoms in VASP, 11 runs (26 atoms): 454 to 1,098 s each on 16 vCPUs (AMD EPYC).", "r²SCAN+rVV10 forces on a crystal that slides across the grid in VASP, 3 runs (26 atoms): 204 to 978 s each on 16 vCPUs (AMD EPYC, Intel Xeon).", "r²SCAN+rVV10 relaxation under constant forces in VASP (26 atoms): 1,519 s on 16 vCPUs (AMD EPYC).", "r²SCAN+rVV10 levels on a fine mesh in VASP (26 atoms): 628 s on 16 vCPUs (AMD EPYC).", "PBEsol relaxation under constant forces in VASP (26 atoms): 319 s on 16 vCPUs (AMD EPYC).", "PBEsol levels on a fine mesh in VASP, 3 runs (26 atoms): 186 to 414 s each on 16 vCPUs (AMD EPYC, Intel Xeon).", "LDA relaxation in VASP, 2 runs (26 atoms): 245 to 371 s each on 16 vCPUs (AMD EPYC).", "LDA forces on displaced atoms in VASP, 6 runs (26 atoms): 135 to 830 s each on 16 vCPUs (AMD EPYC, Intel Xeon).", "LDA permittivity and Born charges by perturbation theory in VASP (26 atoms): 1,898 s on 16 vCPUs (Intel Xeon).", "LDA relaxation under constant forces in VASP (26 atoms): 225 s on 16 vCPUs (AMD EPYC).", "LDA levels on a fine mesh in VASP (26 atoms): 177 s on 16 vCPUs (Intel Xeon).", "HSE06 single point in VASP, 2 runs (26 atoms): 562 to 839 s each on 32 vCPUs (AMD EPYC).", "dielectric-dependent hybrid single point in VASP (26 atoms): 653 s on 32 vCPUs (AMD EPYC)."]}